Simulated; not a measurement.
{"formula": "Zr2Te", "space_group": "C2/m", "property": "surface energy and work function", "of": {"face": "(2 0 -1)", "termination": "Te, with Zr at 0.73 Å and Zr at 1.64 Å beneath it as cut"}, "method": {"name": "r²SCAN+rVV10 on a slab", "program": "dft", "known_error": "In our r²SCAN tests, work functions were 0.2 eV too low on average and up to 0.7 (37 faces of 16 crystals), and five elements' mean surface energies within 21% of measurement; compounds' are untested."}, "notes": ["The surface stress is rough: in our test on one face of a metal, it went from 0.8 to 1.9 N/m with the mesh and the thickness.", "The cut isn't flat, but goes round some atoms.", "The cut breaks 14.4 Zr–Zr (3.07 to 3.38 Å) and 8.2 Zr–Te (2.91 to 3.13 Å) bonds per nm², for the two new faces together.", "The slab is bare and stoichiometric. A learned potential (PET-OMat) chose its cut and starting positions, from which r²SCAN+rVV10 relaxed it. A reconstruction may have been missed, and no other thickness was tried.", "The values leave out spin–orbit coupling."], "caution": "The crystal's structure or ground state is in some doubt; see the notes after the results.", "structure": {"cell": {"a": 15.36, "b": 3.83, "c": 10.133, "beta": 90.16}, "sites": [["Zr", "4i", 0.0798, 0, 0.4092], ["Zr", "4i", 0.2122, 0, 0.1245], ["Zr", "4i", 0.2652, 0, 0.6146], ["Zr", "4i", 0.4021, 0, 0.3555], ["Te", "4i", 0.1444, 0, 0.8564], ["Te", "4i", 0.4268, 0, 0.8114]], "relaxed_in": "r²SCAN+rVV10", "starting_structure": "a calculated one from the Alexandria database", "slab": {"atoms": 24, "thickness_A": 12.3, "surface_cell": {"a": 3.83, "b": 12.84, "gamma": 81.4}}}, "values": {"surface_energy_J_per_m2": 1.24, "work_function_eV": 3.89, "tensile_surface_stress_averaged_over_directions_N_per_m": 0.4, "outer_atoms_move_out_from_slab_middle_A": {"Te": 0.24}}, "ground_state": {"method": "r²SCAN+rVV10", "program": "dft", "energy_above_hull_meV_per_atom": 48, "magnetic_order": "none"}, "notes_on_the_results": {"notes": ["The remaining notes are on the crystal's structure and ground state.", "The crystal lies 48 meV per atom above another structure of this formula, one built by analogy with a form of Zr₂Se, in space group Pnnm.", "Another structure of this formula, one from the Materials Project in space group Pnma, lies 46 meV per atom below the crystal."]}, "run_times": {"this_property": ["The learned potential PET-OMat, first guess at the structure, which DFT may not use (12 atoms): 7 s on 4 vCPUs (Intel Xeon).", "The learned potential PET-OMat, screening and relaxations of candidate slabs, 3 runs (at most 112 atoms): from 30 s (1 face) to 3.2 min (15 faces) on 16 vCPUs, summing to 4.4 min.", "r²SCAN+rVV10 relaxation in a fixed cell, 3 runs (24 atoms, cell with vacuum): from 43 s (30 k-points, 9 steps) to 65 s (40 k-points, 5 steps) on 16 vCPUs, summing to 2.8 min.", "r²SCAN+rVV10 single point, 6 runs: from 30 s (12 atoms, 810 k-points) to 1.7 min (12 atoms, 735 k-points) on 16 vCPUs, summing to 6.4 min.", "Together these used 3.6 vCPU-hours.", "These runs were for 3 cuts of its faces together."]}}